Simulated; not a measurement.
{"formula": "ScAgBi2", "space_group": "P4/nmm", "property": "plasma frequency and Fermi velocity", "method": {"name": "r²SCAN+rVV10", "program": "The DFT code and BoltzTraP2 26.3.1", "known_error": "In our tests on 28 metals, its plasma frequencies missed the measured ones by 13% in the median and were mostly too high, most of all in the magnets Fe and FeSn, at 1.7 and 2.6 times the measured."}, "notes": ["BoltzTraP2 interpolated the bands from 660 irreducible k-points. The sums over the Fermi surface are at 300 K, without spin–orbit coupling. The plasma frequency is Drude's, unscreened. All electrons are taken to have one mean free path λ, which isn't calculated. Correlations that make electrons heavier are left out."], "values": {"plasma_frequency_eV": 4.64, "rms_fermi_velocity_1e5_m_per_s": 8.41, "resistivity_times_mean_free_path_1e-16_ohm_m2": 21.4, "lowest_plasma_frequency_eV": 3.25, "highest_plasma_frequency_eV": 5.2, "resistivity_times_mean_free_path_along_best_axis_1e-16_ohm_m2": 18.0, "resistivity_times_mean_free_path_along_worst_axis_1e-16_ohm_m2": 33.9}, "structure": {"origin_choice": 2, "cell": {"a": 4.385, "c": 10.1}, "sites": [["Sc", "2c", 0.25, 0.25, 0.2588], ["Ag", "2a", 0.75, 0.25, 0], ["Bi", "2b", 0.75, 0.25, 0.5], ["Bi", "2c", 0.25, 0.25, 0.8045]], "relaxed_in": "r²SCAN+rVV10", "starting_structure": "a calculated one from the Alexandria database"}, "ground_state": {"method": "r²SCAN+rVV10", "program": "dft", "energy_above_hull_meV_per_atom": 110, "magnetic_order": "none"}, "notes_on_the_results": {"notes": ["The plasma frequency is 5.20 eV in the ab plane and 3.25 along c, with a root mean square of 4.64. On their own k-mesh, these sums have 0.28 states per eV and atom at the Fermi level.", "The resistivity times λ is 18.0 × 10⁻¹⁶ Ω m² in the ab plane and 33.9 along c, with a harmonic mean of 21.4."]}, "run_times": {"this_property": ["r²SCAN+rVV10 single point with band energies (8 atoms, 256 k-points, bands at 50 k-points): 16 s on 4 vCPUs (AMD EPYC).", "r²SCAN+rVV10 single point with band energies, 6 runs (8 atoms, 256 k-points): from 6 s (bands at 126 k-points) to 19 s (bands at 660 k-points) on 16 vCPUs (AMD EPYC), summing to 77 s.", "BoltzTraP2, band interpolation and Boltzmann transport, 4 runs (8 atoms, 5 bands): from 5 s (50 irreducible k-points) to 10 s (660 irreducible k-points) on 4 vCPUs (AMD EPYC), summing to 29 s.", "Together these used 24 vCPU-minutes."]}}